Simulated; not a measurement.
{"formula": "Fe2Pd6Al", "space_group": "Fmmm", "property": "magnetic moments under pressure", "method": {"name": "r²SCAN, from cells of slightly less and more volume with the shape and atoms relaxed, at 0 K", "program": "dft", "known_error": "In our tests of r²SCAN on three strongly magnetic metals, the net moment's fall with pressure was within 12% of the measured one in two of them, but three times too small in YFe₂, and in 29 crystals whose d ln m/d ln V was 1 or more, another meta-GGA found no magnetic order in half, and typically differed by a factor of two in the rest."}, "notes": ["The remaining notes are on the crystal's structure and ground state.", "r²SCAN puts the magnetic metals Cr, Fe and Co too low in energy beside many of their compounds, so one that has been made can seem unstable, most of all where that element is among its competing phases.", "r²SCAN can give a metal moments that are too large, or that the real one lacks, and can choose the wrong order."], "values": {"log_moment_slope_with_log_volume": 0.22, "hydrostatic_bulk_modulus_GPa": 171}, "structure": {"cell": {"a": 4.142, "b": 10.018, "c": 12.446}, "sites": [["Fe", "8i", 0, 0, 0.3326], ["Pd", "8h", 0, 0.3483, 0], ["Pd", "16m", 0, 0.1527, 0.166], ["Al", "4a", 0, 0, 0]], "relaxed_in": "r²SCAN", "starting_structure": "a calculated one from the Alexandria database"}, "ground_state": {"method": "r²SCAN", "program": "dft", "energy_above_hull_meV_per_atom": 20, "magnetic_order": "ferromagnetic"}, "notes_on_the_results": {"notes": ["With 2% less and more volume (steps of 0.02 in ln V), and the shape and atoms relaxed, in the same magnetic order, the pressure changes by +3.60 and −3.23 GPa, which is a bulk modulus of 171 GPa. Each 1% of volume changes a by 0.36%, b by 0.27% and c by 0.37%.", "The integral of the spin density's size, which is 0.95 μB per atom, changes by −0.46% when squeezed and by +0.44% when stretched, so d ln m/d ln V is 0.22. The net moment changes by −0.023 and +0.022 μB per formula unit."]}, "run_times": {"this_property": ["r²SCAN relaxation in a fixed cell, 8 runs (9 atoms, 768 k-points, spin-polarised): from 23 s to 48 s (both of those: 3 steps) on 16 vCPUs, summing to 4.3 min."]}}